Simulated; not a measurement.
{"formula": "Ba2YZrO6", "space_group": "Fm-3m", "property": "relaxed structure and formation energy", "method": {"name": "r²SCAN", "program": "dft", "known_error": "On oxides and halides in our tests, it missed measured formation enthalpies by 0.07 eV per atom and volumes by 1% on average. Its competing phases and elements may have used any of our builds. Put on one zero, their energies agreed within 0.13 meV per atom in nine of ten, but about one magnetic run in fifty ended in another state."}, "notes": ["A learned potential took the relaxation's first steps, and DFT finished it. No distortion of lower symmetry was looked for, except any that an order of spins or orbitals brings, so the crystal may be unstable against one.", "The hull is built from a list of measured and predicted phases of these elements, in the same method. Most of those were relaxed by a learned potential and then loosely by DFT, which in a few left the potential's cell as it was.", "In our tests the cohesive energies of 22 transition metals missed by 0.4 eV per atom on average, and a compound carries its elements' errors in proportion.", "The states at the Fermi level are averaged over about 0.1 eV.", "The formation energy is relative to bcc Ba, hcp Y (ferromagnetic in r²SCAN, unlike the real metal; the moments lower that metal by about 40 meV per Y atom), ω-Zr (lower in r²SCAN than its usual form) and O₂ molecules.", "Our list of phases has no other structure of this formula, so none was compared.", "The relaxed crystal is itself among the listed phases, one from the Materials Project.", "r²SCAN can give a metal moments that are too large, or that the real one lacks, and can choose the wrong order."], "caution": "Some of these results are doubtful; see the notes after them.", "structure": {"cell": {"a": 8.627}, "sites": [["Ba", "8c", 0.25, 0.25, 0.25], ["Y", "4a", 0, 0, 0], ["Zr", "4b", 0.5, 0.5, 0.5], ["O", "24e", 0.258, 0, 0]], "relaxed_in": "r²SCAN", "before_relaxation": {"source": "a calculated one from the Materials Project", "space_group": "Fm-3m", "cell": {"a": 8.719}, "sites": [["Ba", "8c", 0.25, 0.25, 0.25], ["Y", "4a", 0, 0, 0], ["Zr", "4b", 0.5, 0.5, 0.5], ["O", "24e", 0.2576, 0, 0]]}}, "values": {"formation_energy_eV_per_atom": -3.274, "energy_above_hull_meV_per_atom": 92, "cohesive_energy_eV_per_atom": 6.37, "band_gap_eV": 0.0, "states_at_fermi_level_per_eV_per_atom": 0.5, "unenhanced_sommerfeld_coefficient_mJ_per_K2_per_mol_of_atoms": 1.19, "density_g_per_cm3": 5.7, "volume_Å3_per_atom": 16.05, "magnetic_order": "ferromagnetic", "kind_of_order_is_decided_in_this_method": true, "net_moment_μB_per_formula_unit": 1.0, "dimensions_of_bonding": 3, "is_polar": false, "nearest_neighbours_Å": {"Zr–O": 2.09, "Y–O": 2.23, "Ba–O": 3.05}, "neighbours": {"Ba": "12 O at 3.05 Å [BaO₁₂ cuboctahedron]", "Y": "6 O at 2.23 Å [YO₆ octahedron]", "Zr": "6 O at 2.09 Å [ZrO₆ octahedron]", "O": "1 Zr at 2.09 Å, 1 Y at 2.23 Å and 4 Ba at 3.05 Å"}, "shortest_distances_of_other_pairs_Å": {"Ba–Y": 3.74, "Ba–Zr": 3.74}, "lowest_mixture_of_other_formulas": [{"formula": "BaZrO3", "space_group": "Pm-3m", "share_of_atoms": 0.5, "formation_energy_eV_per_atom": -3.596, "structure_is_from": "the Materials Project"}, {"formula": "BaY2O4", "space_group": "Pnma", "share_of_atoms": 0.35, "formation_energy_eV_per_atom": -3.585, "structure_is_from": "the Materials Project"}, {"formula": "BaO2", "space_group": "I4/mmm", "share_of_atoms": 0.15, "formation_energy_eV_per_atom": -2.087, "structure_is_from": "the Materials Project"}], "energy_above_that_mixture_meV_per_atom": 92}, "notes_on_the_results": {"notes": ["Through its 12 O, Ba shares faces with 6 Ba, 4 Y and 4 Zr, and corners with 12 Ba. Through its 6 O, Y shares faces with 8 Ba, and corners with 6 Zr. Through its 6 O, Zr shares faces with 8 Ba, and corners with 6 Y.", "The crystal's carriers and moments are those of holes in its anions' p bands. A functional without exact exchange spreads such holes too far, and so can a hybrid on the same symmetric structure. A real crystal would probably trap them, on single anions or in bonds between two, and not be a magnetic metal."]}, "run_times": {"relaxation_and_ground_state": ["The learned potential PET-MAD, first guess at the structure, which DFT may not use (10 atoms): 12 s on 4 vCPUs (AMD EPYC).", "r²SCAN single point, 13 runs: from 3 s (10 atoms, 5×5×5 k-mesh, light settings) to 40 s (20 atoms, 64 k-points, spin-polarised, light settings) on 4 vCPUs (Intel Xeon), summing to 3.6 min.", "r²SCAN single point (20 atoms, 64 k-points, spin-polarised, light settings): 19 s on 16 vCPUs (Intel Xeon).", "r²SCAN relaxation (10 atoms, 6×6×6 k-mesh, spin-polarised, 4 steps): 5 s on 16 vCPUs (AMD EPYC).", "r²SCAN single point with band energies (10 atoms, 8×8×8 k-mesh, bands at 68 k-points, spin-polarised): 7 s on 16 vCPUs (AMD EPYC).", "r²SCAN single point with band energies (10 atoms, 8×8×8 k-mesh, bands at 2 k-points, spin-polarised): 14 s on 4 vCPUs (Intel Xeon).", "Together these used 25 vCPU-minutes."]}}